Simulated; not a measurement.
{"formula": "NaEuIrH6", "space_group": "F-43m", "property": "Bader charges", "method": {"name": "r²SCAN, with Bader's analysis of the density", "program": "our DFT code", "known_error": "In our tests on over 100 crystals, our DFT code's and VASP's mean charges of an element differed by 0.01 e in the median, and by about 0.3 e at most, in perchlorates, where our DFT code's match a calculation with all the electrons."}, "notes": ["A Bader charge is not an oxidation state: in a salt it's usually smaller, and in an alloy it also counts how the atoms share the space.", "Our own script averages the atoms' charges, and gives any maximum of the density on a bond between two like atoms of a non-metal or metalloid to those atoms.", "The values leave out spin–orbit coupling.", "The remaining notes are on the crystal's structure and ground state.", "r²SCAN can make the volume of a compound of divalent Eu 5% too small.", "r²SCAN puts europium's filled 4f states too high, so the real gap may be much wider than r²SCAN's.", "With spin–orbit coupling a gap in r²SCAN is usually too narrow, so it needn't be nearer the real one than the gap without.", "r²SCAN can choose the wrong magnetic order, or give one to a crystal that really has none."], "values": {"mean_charges_e": {"Na": 0.86, "Eu": 1.51, "Ir": -0.03, "H": -0.39}, "mean_basin_volumes_Å3": {"Na": 9.1, "Eu": 19.6, "Ir": 19.4, "H": 8.6}}, "structure": {"cell": {"a": 7.366}, "sites": [["Na", "4a", 0, 0, 0], ["Eu", "4b", 0.5, 0.5, 0.5], ["Ir", "4c", 0.25, 0.25, 0.25], ["H", "24g", 0.0227, 0.25, 0.25]], "relaxed_in": "r²SCAN", "starting_structure": "a calculated one, made by putting other elements into a structure from the Materials Project or the Crystallography Open Database and relaxing it with the learned potential PET-OMat"}, "ground_state": {"method": "r²SCAN", "program": "our DFT code", "energy_above_hull_meV_per_atom": 0, "magnetic_order": "ferromagnetic"}, "run_times": {"this_property": ["Our DFT code, r²SCAN single point with Bader charges (9 atoms, 8×8×8 k-mesh, spin-polarised): 22 s on 4 vCPUs (Intel Xeon)."]}}